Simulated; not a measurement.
{"formula": "C6N2Se2S2Cl2", "space_group": "P2_1/c", "property": "band gap", "method": {"name": "HSE06, without phonons or spin–orbit coupling, but for the values that name the coupling", "program": "dft", "known_error": ""}, "notes": ["HSE06's band edges were sought on its k-mesh, at points where the ground state's bands lie at or near their edges, and where its own levels pointed to a narrower gap. So a place that symmetry doesn't fix is usually taken from those bands, and is only rough.", "Coordinates of k are in the reciprocal axes of the conventional cell."], "values": {"band_gap_eV": 1.08, "gap_type": "indirect", "valence_top_at": "near k = (0.35, 0.3, 0.13)", "conduction_bottom_at": "Γ", "least_direct_gap_eV": 1.19, "least_direct_gap_at": "near k = (0.3, 0.24, −0.29)", "band_gap_with_spin_orbit_eV": 1.07}, "structure": {"cell": {"a": 7.311, "b": 3.926, "c": 17.3, "beta": 113.48}, "sites": [["C", "4e", 0.0186, 0.0674, 0.4238], ["C", "4e", 0.1464, 0.1037, 0.5777], ["C", "4e", 0.1738, 0.1777, 0.5008], ["N", "4e", 0.3329, 0.1627, 0.0021], ["Se", "4e", 0.481, 0.5432, 0.3962], ["S", "4e", 0.3307, 0.2499, 0.1701], ["Cl", "4e", 0.0389, 0.1537, 0.3302]], "relaxed_in": "r²SCAN+rVV10", "starting_structure": "a measured one from the Crystallography Open Database"}, "ground_state": {"method": "r²SCAN+rVV10", "program": "dft", "energy_above_hull_meV_per_atom": 294, "band_gap_eV": 0.73, "magnetic_order": "none"}, "notes_on_the_results": {"notes": ["The gap with spin–orbit coupling is HSE06's, less the 0.01 eV that the coupling takes from the gap in r²SCAN on this structure."]}, "run_times": {"this_property": ["HSE06 single point with band energies (28 atoms, 32 k-points, bands at 5 k-points): 42 s on 32 vCPUs (Intel Xeon).", "r²SCAN single point (28 atoms, 24 k-points): 16 s on 4 vCPUs (Intel Xeon).", "r²SCAN single point (28 atoms, 96 k-points): 19 s on 16 vCPUs (Intel Xeon).", "r²SCAN single point with band energies, 3 runs (28 atoms, 48 k-points): from 14 s (bands at 97 k-points) to 42 s (bands at 46 k-points) on 16 vCPUs, summing to 77 s.", "r²SCAN+SOC single point with band energies (28 atoms, 36 k-points, with a search for the band edges over many further k-points): 21 s on 16 vCPUs (Intel Xeon).", "Together these used 55 vCPU-minutes.", "Of these, the runs added for a study of the band edges with spin–orbit coupling (methods run: r²SCAN, r²SCAN+SOC) used 32 vCPU-minutes.", "A calculation may also rest on runs that weren't added for it."]}}